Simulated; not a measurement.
{"formula": "CdGaSbS", "space_group": "R3m", "property": "pair of antisites", "of": {"defect": "Cd and Ga on each other's sites", "charge": 0}, "method": {"name": "r²SCAN+rVV10 supercell, relaxed in a fixed cell", "program": "dft", "known_error": "It wasn't checked against measurement; in our tests larger cells changed it by up to 0.52 eV, and may change it by more where the two atoms aren't neighbours or leave their sites."}, "notes": ["Two nearby atoms of unlike elements, from among Cd, Ga and Sb, were exchanged in a supercell of 64 atoms that repeats every 12.0 Å, and all atoms were relaxed in the fixed cell.", "Only the neutral defect was calculated, though in a crystal with a gap a charged one may cost less.", "The values leave out spin–orbit coupling.", "The remaining notes are on the crystal's structure and ground state.", "Without spin–orbit coupling, a narrow gap in r²SCAN+rVV10 of a compound of Sb, Te, Hg or Tl can be too wide as well as too narrow.", "With spin–orbit coupling a gap in r²SCAN+rVV10 is usually too narrow, so it needn't be nearer the real one than the gap without."], "structure": {"cell": {"a": 4.239, "c": 20.65}, "sites": [["Cd", "3a", 0, 0, 0], ["Ga", "3a", 0, 0, 0.489], ["Sb", "3a", 0, 0, 0.8655], ["S", "3a", 0, 0, 0.3762]], "relaxed_in": "r²SCAN+rVV10", "starting_structure": "a calculated one, made by putting other elements into a structure from the Materials Project or the Crystallography Open Database and relaxing it with the learned potential PET-OMat"}, "values": {"energy_to_exchange_two_nearby_atoms_eV": 1.26}, "ground_state": {"method": "r²SCAN+rVV10", "program": "dft", "energy_above_hull_meV_per_atom": 14, "magnetic_order": "none"}, "notes_on_the_results": {"notes": ["The cheapest pair is Cd–Ga (4.04 Å), whose exchange takes 1.26 eV.", "The mean distance to the atoms that were nearest to each site goes from 2.65 to 2.44 Å with Ga on Cd's site (1 Sb and 3 S, which end at 2.32 to 2.67 Å) and from 2.54 to 2.67 Å with Cd on Ga's site (3 Sb and 1 S, which end at 2.56 to 2.72 Å).", "The crystal's gap in r²SCAN+rVV10 is 0.52 eV, and the swap leaves no level deep in it, and no free electrons or holes.", "A learned potential (PET-OMat) gave DFT its first guesses, and found no other low minimum by pushing the atoms around this pair, leaving aside any in which it goes back. Also relaxed: Cd–Ga (4.41 Å), 0.05 eV higher; Ga–Sb (2.60 Å), 0.77 eV higher. A further pair was relaxed only with that potential, which puts Cd–Sb (2.78 Å) higher, though it can misrank them."]}, "run_times": {"this_property": ["The learned potential PET-OMat, relaxations of a supercell with an antisite pair (64 atoms, 4 defect positions): 37 s on 16 vCPUs (AMD EPYC).", "r²SCAN+rVV10 relaxation in a fixed cell, 4 runs (64 atoms, 2×2×2 k-mesh): from 54 s (4 steps) to 73 s (6 steps) on 16 vCPUs (Intel Xeon), summing to 4.3 min.", "r²SCAN+rVV10 single point, 8 runs (64 atoms): from 38 s to 87 s (both of those: 2×2×2 k-mesh, spin-polarised) on 16 vCPUs, summing to 8.9 min.", "r²SCAN+rVV10 single point, 2 runs (4 atoms): 6 s (128 k-points) and 10 s (512 k-points) on 4 vCPUs (Intel Xeon 6975P-C).", "Together these used 3.7 vCPU-hours.", "Its runs, timed or not, include those on the perfect crystal."]}}